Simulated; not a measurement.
{"formula": "Ba4Ta2O9", "space_group": "P-3c1", "property": "phonon spectrum", "method": {"name": "harmonic phonons by finite displacements in r²SCAN", "program": "Our DFT code for the forces and phonopy 4.13 for the interpolation, with our own scripts for the force constants and sums", "known_error": "In our tests of r²SCAN, 11 of 136 crystals with a measured structure had an imaginary mode, and in 7 crystals whose lowest mode was at 20i to 73i cm⁻¹, VASP's lay within 9 cm⁻¹ of it."}, "notes": ["The force constants are from frozen waves at 4 distinct wavevectors, on a superlattice that is at least 12 Å across.", "The LO–TO splitting is from Born charges and ε∞ found by perturbation theory in our DFT code with r²SCAN.", "The zone's boundary is listed only where a wave doubles the cell.", "The dispersion's lines are in the reciprocal axes of the conventional cell, and run from Γ up to the wave that doubles the primitive cell. A point with * is interpolated, which is least sure for the lowest branches, and can make a real mode imaginary. At ζ = 0 the longitudinal modes have their shift for that direction. A mode with * that lies below the lowest calculated one may be the interpolation's own error.", "A negative frequency is an imaginary one.", "The values leave out spin–orbit coupling.", "The remaining notes are on the crystal's structure and ground state.", "In a wide-gap oxide of Ti, V, Nb, Ta, Mo or W, the gap in r²SCAN is typically 0 to 15% below the measured edge of absorption, by our tests."], "caution": "Some of these results are doubtful; see the notes after them.", "values": {"has_imaginary_modes": true, "most_imaginary_frequency_cm-1": -46, "most_imaginary_at": "M", "highest_frequency_cm-1": 747, "optical_frequencies_at_gamma_cm-1": [38, 38, 41, 41, 48, 52, 61, 71, 71, 79, 80, 83, 83, 85, 104, 104, 105, 108, 108, 117, 119, 119, 121, 146, 146, 148, 148, 150, 150, 153, 153, 164, 181, 181, 186, 186, 190, 191, 220, 231, 236, 236, 246, 246, 256, 280, 282, 297, 297, 312, 312, 330, 336, 336, 345, 345, 355, 355, 356, 356, 385, 393, 411, 422, 422, 422, 422, 473, 492, 492, 492, 492, 545, 545, 551, 551, 555, 555, 560, 560, 577, 611, 612, 707, 726, 743, 747], "frequencies_at_zone_boundary_cm-1": {"M": [-46, -25, 36, 40, 42, 46, 51, 52, 57, 65, 67, 70, 77, 78, 81, 89, 90, 92, 94, 95, 102, 104, 112, 117, 123, 126, 131, 131, 136, 141, 148, 151, 163, 168, 170, 178, 181, 190, 194, 200, 200, 204, 225, 226, 238, 239, 246, 248, 272, 273, 298, 301, 310, 315, 326, 332, 339, 341, 350, 350, 364, 366, 370, 375, 397, 409, 416, 417, 417, 424, 491, 492, 494, 495, 522, 527, 555, 558, 565, 570, 577, 581, 586, 588, 640, 660, 709, 710, 743, 745], "L": [-37, -37, 39, 39, 47, 47, 57, 57, 59, 59, 61, 61, 77, 77, 88, 88, 89, 89, 95, 95, 102, 102, 114, 114, 127, 127, 128, 128, 140, 140, 149, 149, 165, 165, 173, 173, 186, 186, 197, 197, 203, 203, 225, 225, 239, 239, 244, 244, 273, 273, 304, 304, 313, 313, 329, 329, 337, 337, 349, 349, 364, 364, 373, 373, 405, 405, 417, 417, 419, 419, 491, 491, 494, 494, 525, 525, 556, 556, 567, 567, 579, 579, 587, 587, 650, 650, 710, 710, 744, 744], "A": [19, 19, 19, 19, 40, 40, 59, 59, 59, 59, 63, 63, 78, 78, 93, 93, 93, 93, 99, 99, 115, 115, 115, 115, 128, 128, 148, 148, 148, 148, 151, 151, 151, 151, 174, 174, 184, 184, 184, 184, 207, 207, 241, 241, 241, 241, 247, 247, 284, 284, 304, 304, 304, 304, 341, 341, 341, 341, 355, 355, 355, 355, 389, 389, 409, 409, 422, 422, 422, 422, 492, 492, 492, 492, 547, 547, 547, 547, 558, 558, 558, 558, 578, 578, 611, 611, 725, 725, 745, 745]}, "dispersion_cm-1": {"(ζ, 0, 0)": {"ζ = 0": [0, 0, 0, 38, 38, 41, 41, 48, 52, 61, 71, 79, 80, 81, 83, 83, 85, 104, 105, 105, 108, 108, 117, 119, 119, 121, 146, 148, 148, 150, 150, 153, 153, 160, 164, 181, 186, 186, 190, 191, 198, 220, 231, 236, 236, 246, 247, 256, 280, 282, 297, 297, 312, 312, 330, 336, 336, 345, 346, 355, 355, 356, 385, 393, 399, 411, 422, 422, 422, 459, 473, 492, 492, 492, 493, 545, 545, 551, 551, 555, 557, 560, 577, 611, 612, 682, 707, 726, 743, 747], "ζ = 1/4*": [-26, -7, 31, 32, 37, 52, 53, 54, 59, 65, 67, 72, 80, 81, 84, 89, 90, 94, 96, 102, 103, 107, 112, 113, 116, 124, 130, 132, 138, 142, 155, 159, 159, 164, 169, 179, 189, 189, 191, 194, 201, 214, 222, 236, 239, 241, 247, 249, 273, 277, 299, 299, 312, 317, 321, 335, 339, 342, 348, 350, 355, 358, 383, 391, 399, 407, 419, 420, 435, 451, 475, 476, 493, 494, 514, 516, 554, 556, 557, 560, 560, 564, 598, 599, 637, 674, 708, 717, 743, 746], "ζ = 1/2": [-46, -25, 36, 40, 42, 46, 51, 52, 57, 65, 67, 70, 77, 78, 81, 89, 90, 92, 94, 95, 102, 104, 112, 117, 123, 126, 131, 131, 136, 141, 148, 151, 163, 168, 170, 178, 181, 190, 194, 200, 200, 204, 225, 226, 238, 239, 246, 248, 272, 273, 298, 301, 310, 315, 326, 332, 339, 341, 350, 350, 364, 366, 370, 375, 397, 409, 416, 417, 417, 424, 491, 492, 494, 495, 522, 527, 555, 558, 565, 570, 577, 581, 586, 588, 640, 660, 709, 710, 743, 745]}, "(ζ, ζ, 0)": {"ζ = 0": [0, 0, 0, 38, 38, 41, 41, 48, 52, 61, 71, 79, 80, 81, 83, 83, 85, 104, 105, 105, 108, 108, 117, 119, 119, 121, 146, 148, 148, 150, 150, 153, 153, 160, 164, 181, 186, 186, 190, 191, 198, 220, 231, 236, 236, 246, 247, 256, 280, 282, 297, 297, 312, 312, 330, 336, 336, 345, 346, 355, 355, 356, 385, 393, 399, 411, 422, 422, 422, 459, 473, 492, 492, 492, 493, 545, 545, 551, 551, 555, 557, 560, 577, 611, 612, 682, 707, 726, 743, 747], "ζ = 1/3*": [-52, -30, 28, 28, 45, 45, 62, 62, 66, 66, 70, 70, 82, 83, 83, 87, 87, 87, 95, 95, 95, 96, 97, 97, 126, 126, 134, 134, 147, 152, 153, 153, 155, 155, 174, 186, 187, 187, 193, 194, 194, 206, 223, 228, 241, 241, 248, 248, 269, 273, 300, 300, 316, 320, 320, 337, 343, 343, 345, 345, 367, 371, 387, 387, 395, 395, 419, 423, 431, 431, 433, 433, 519, 519, 522, 522, 561, 561, 568, 568, 573, 577, 615, 615, 628, 628, 706, 714, 742, 748], "ζ = 1/2": [-46, -25, 36, 40, 42, 46, 51, 52, 57, 65, 67, 70, 77, 78, 81, 89, 90, 92, 94, 95, 102, 104, 112, 117, 123, 126, 131, 131, 136, 141, 148, 151, 163, 168, 170, 178, 181, 190, 194, 200, 200, 204, 225, 226, 238, 239, 246, 248, 272, 273, 298, 301, 310, 315, 326, 332, 339, 341, 350, 350, 364, 366, 370, 375, 397, 409, 416, 417, 417, 424, 491, 492, 494, 495, 522, 527, 555, 558, 565, 570, 577, 581, 586, 588, 640, 660, 709, 710, 743, 745]}, "(0, 0, ζ)": {"ζ = 0": [0, 0, 0, 38, 38, 41, 41, 48, 61, 71, 71, 79, 80, 82, 83, 83, 85, 104, 104, 105, 108, 108, 117, 119, 119, 137, 146, 146, 148, 148, 150, 150, 153, 153, 164, 181, 181, 186, 186, 190, 191, 220, 233, 236, 236, 246, 246, 256, 282, 285, 297, 297, 312, 312, 336, 336, 345, 345, 355, 355, 356, 356, 385, 393, 407, 411, 422, 422, 422, 422, 492, 492, 492, 492, 545, 545, 551, 551, 555, 555, 560, 560, 577, 578, 611, 612, 723, 726, 743, 747], "ζ = 1/4*": [9, 9, 21, 29, 29, 48, 50, 50, 62, 67, 67, 68, 79, 82, 87, 87, 91, 100, 100, 103, 111, 111, 118, 118, 121, 134, 147, 147, 148, 148, 150, 150, 152, 152, 167, 182, 182, 182, 185, 185, 199, 215, 237, 237, 238, 244, 244, 254, 282, 285, 299, 299, 310, 310, 338, 338, 344, 344, 355, 355, 356, 356, 386, 392, 408, 411, 422, 422, 422, 422, 492, 492, 492, 492, 546, 546, 549, 549, 556, 556, 560, 560, 577, 578, 611, 612, 724, 726, 744, 746], "ζ = 1/2": [19, 19, 19, 19, 40, 40, 59, 59, 59, 59, 63, 63, 78, 78, 93, 93, 93, 93, 99, 99, 115, 115, 115, 115, 128, 128, 148, 148, 148, 148, 151, 151, 151, 151, 174, 174, 184, 184, 184, 184, 207, 207, 241, 241, 241, 241, 247, 247, 284, 284, 304, 304, 304, 304, 341, 341, 341, 341, 355, 355, 355, 355, 389, 389, 409, 409, 422, 422, 422, 422, 492, 492, 492, 492, 547, 547, 547, 547, 558, 558, 558, 558, 578, 578, 611, 611, 725, 725, 745, 745]}}, "density_of_states": {"bin_width_cm-1": 40, "percent_of_modes": [3, 10, 13, 9, 8, 5, 6, 5, 7, 4, 5, 2, 4, 4, 5, 1, 2, 2, 2], "percent_imaginary": 1.9}, "mean_frequency_cm-1": null, "zero_point_energy_meV_per_atom": null, "vibrational_entropy_J_per_K_mol_atoms": null, "isochoric_heat_capacity_J_per_K_mol_atoms": null}, "structure": {"cell": {"a": 6.198, "c": 15.593}, "sites": [["Ba", "4d", "1/3", "2/3", 0.0323], ["Ba", "4d", "1/3", "2/3", 0.2931], ["Ta", "4c", 0, 0, 0.1512], ["O", "6f", 0.2351, 0, 0.25], ["O", "12g", 0.0426, 0.2967, 0.9038]], "relaxed_in": "r²SCAN", "starting_structure": "a calculated one from the Materials Project"}, "ground_state": {"method": "r²SCAN", "program": "our DFT code", "energy_above_hull_meV_per_atom": 85, "magnetic_order": "none"}, "notes_on_the_results": {"notes": ["There are imaginary modes at 2 of the 4 wavevectors that were calculated. The lowest calculated mode is 46i cm⁻¹ at M. It has 38% of its kinetic energy on O, 36% on Ta and 26% on Ba. O moves furthest. So the crystal would distort at 0 K, unless zero-point motion prevents it. Heat can make such a structure stable, which harmonic phonons can't show.", "The optical frequencies at Γ are without the shift of the longitudinal modes, which takes none above the highest.", "The sums over the modes don't count as values, since they need every mode to be real. With every imaginary mode, which is 1.9% of all, taken as a real one of the same size, the sums over the zone give a mean frequency of 285 cm⁻¹, a zero-point energy of 53.0 meV per atom, and at 298 K an entropy of 27.2 and a heat capacity of 20.6 J/(K·mol of atoms). The lowest gap in the spectrum runs from 256 to 269 cm⁻¹.", "The remaining notes are on the crystal's structure and ground state.", "The crystal lies 85 meV per atom above another structure of this formula, one from the Materials Project in space group P6_3/m."]}, "run_times": {"this_property": ["Our DFT code, r²SCAN single point (30 atoms, 32 k-points): 32 s on 4 vCPUs (Intel Xeon).", "Our DFT code, r²SCAN single point, 70 runs: from 9 s (30 atoms, 32 k-points) to 1.8 min (60 atoms, 16 k-points) on 16 vCPUs, summing to 43 min.", "Our DFT code, r²SCAN DFPT permittivity and Born charges with their ground state (30 atoms, 36 k-points, further k-points of its own for the field's response): 46 s on 16 vCPUs (Intel Xeon).", "phonopy, phonon spectrum and thermal properties from given force constants (30 atoms): 7 s on 4 vCPUs (AMD EPYC).", "phonopy, phonon density of states from given force constants (30 atoms): 3 s on 4 vCPUs (AMD EPYC).", "phonopy, phonon dispersion from given force constants (30 atoms): 2 s on 4 vCPUs (AMD EPYC).", "Together these used 12 vCPU-hours."]}}